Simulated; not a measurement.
{"formula": "RbCuO", "space_group": "I4/mmm", "property": "thermal expansion", "method": {"name": "the quasi-harmonic approximation to first order (Grüneisen's relation), by finite displacements in r²SCAN", "program": "The DFT code for the forces and stresses, with our own scripts for the phonons and their sums", "known_error": "In our test of r²SCAN on 31 insulators without moments, mostly simple and all bonded in three dimensions, the mean coefficient near 300 K was typically 9% from the measured one, and nine in ten were within 20%, while the seven whose axes were compared, all uniaxial, were typically 1 × 10⁻⁶/K off along an axis and 4 at worst, which a crystal that expands more may exceed."}, "notes": ["The phonons are frozen waves at 3 special wavevectors, in supercells of up to 48 atoms, with the crystal pulled and pushed by up to 0.8%.", "The modes and the stiffness are kept as at 0 K, so above 300 K a real crystal's coefficient usually rises further than these do.", "The full quasi-harmonic approximation, which lets the crystal soften as it swells, tends to overshoot in insulators. Here the full approximation takes each frequency as a straight line in the strain. In our test on seven cubic crystals, a fifth to a third of its rise over the first-order value came from that simplification.", "The listed modes are at the volume of 0 K, and their Grüneisen parameters are for pressure from all sides. A single mode's is less sure than a group's, above all at a low frequency.", "Left out are defects, melting and other changes of phase, and any anharmonicity beyond the modes' shift with strain.", "A mean coefficient is over the directions, and at one temperature unless a range is named. The bulk moduli are Reuss's bound. Those at 0 and 300 K are the static lattice's at those temperatures' volumes, so they have only the softening that comes from swelling. The modes are grouped by frequency, and their Grüneisen parameters are weighted by heat capacity. Those, the thermal pressures and any compliances are at the volume of 0 K with zero-point motion, and the mean coefficient is the thermal pressure over three times the modulus there.", "Wavevectors q are in the reciprocal axes of the conventional cell.", "The remaining notes are on the crystal's structure and ground state.", "r²SCAN puts Cu's and Ag's filled d levels too high, so such a compound's gap is typically 0.8 to 1.5 eV too narrow, and can close."], "caution": "Some of these results are doubtful; see the notes after them.", "values": {"mean_linear_expansion_at_300_K_1e-6_per_K": 19.5, "expansion_by_axis_at_300_K_1e-6_per_K": {"a": 16.5, "b": 16.5, "c": 26}, "thermal_pressure_by_axis_at_300_K_MPa_per_K": {"a": 1.6, "b": 1.6, "c": 2.0}, "compliances_at_0_K_per_TPa": {"S11 + S12": 15.4, "S13": -4.46, "S33": 20.3}, "mean_linear_expansion_by_temperature_1e-6_per_K": {"100 K": 14.9, "200 K": 18.3, "300 K": 19.5, "400 K": 20, "500 K": 20, "700 K": 21, "1000 K": null, "1300 K": null}, "mean_linear_expansion_from_300_to_1000_K_1e-6_per_K": null, "fully_quasi_harmonic_expansion_at_300_K_1e-6_per_K": 22, "mean_gruneisen_parameter_at_300_K": 1.06, "mean_frequency_by_third_of_the_modes_cm-1": {"lowest": 67, "middle": 130, "highest": 458}, "gruneisen_parameter_by_third_of_the_modes": {"lowest": 1.1, "middle": 1.3, "highest": 0.7}, "part_of_mean_expansion_by_third_of_the_modes_1e-6_per_K": {"lowest": 7.6, "middle": 8.9, "highest": 3.0}, "thermal_pressure_at_300_K_MPa_per_K": 1.8, "zero_point_swelling_percent_of_volume": 0.74, "volume_at_300_K_Å3_per_atom": 22.24, "density_at_300_K_g_per_cm3": 4.11, "static_bulk_modulus_GPa": 31, "bulk_modulus_at_0_K_GPa": 30, "bulk_modulus_at_300_K_GPa": 29, "heat_capacity_at_constant_pressure_at_300_K_J_per_K_mol_atoms": 22.3, "specific_heat_at_300_K_J_per_g_K": 0.405, "calculated_wavevectors": [{"at": "q = (1/2, 0, 0)", "percent_of_zone": 50.0, "modes_as_cm-1_and_gruneisen_parameter": [[24, -0.1], [38, 1.0], [50, -0.6], [52, 1.0], [53, -0.4], [58, 0.4], [66, 1.0], [67, 2.2], [81, 0.3], [81, 1.3], [84, 1.4], [93, 0.9], [96, 2.0], [104, 2.2], [105, 1.3], [109, 2.5], [111, 2.4], [113, 0.4], [116, 2.4], [128, 0.2], [152, 1.2], [161, 2.5], [177, 0.31], [191, 0.33], [192, 0.38], [231, 0.94], [231, 0.93], [273, 0.73], [521, 0.47], [526, 0.48], [539, 0.43], [558, 0.51], [561, 0.48], [605, 0.46], [607, 0.48], [632, 0.46]]}, {"at": "q = (0, 0, 1/2)", "percent_of_zone": 25.0, "modes_as_cm-1_and_gruneisen_parameter": [[34, -0.5], [34, -0.5], [70, 1.5], [70, 1.5], [71, 1.2], [73, 1.5], [76, 1.0], [80, 2.8], [80, 2.8], [81, 0.9], [88, 1.9], [88, 2.6], [92, 1.8], [99, 1.6], [99, 1.6], [108, 1.9], [108, 1.9], [116, 0.7], [119, 1.2], [129, 0.3], [147, 1.4], [176, 0.29], [191, 0.36], [191, 0.36], [192, 1.71], [246, 1.03], [246, 1.03], [290, 0.85], [524, 0.49], [524, 0.49], [537, 0.43], [557, 0.5], [562, 0.48], [605, 0.47], [605, 0.47], [613, 0.49]]}, {"at": "q = (1/2, 1/2, 1/2)", "percent_of_zone": 25.0, "modes_as_cm-1_and_gruneisen_parameter": [[45, 0.1], [56, 0.1], [56, 0.1], [65, 2.0], [70, 1.2], [76, 2.5], [80, 1.3], [80, 1.3], [81, 2.8], [81, 2.8], [86, 1.9], [93, 1.9], [95, 2.3], [95, 2.3], [97, 1.8], [109, 1.4], [111, 0.1], [112, 1.3], [112, 1.3], [129, 0.3], [147, 1.4], [177, 0.33], [185, 1.91], [191, 0.35], [191, 0.35], [249, 1.03], [249, 1.03], [286, 0.83], [524, 0.47], [524, 0.47], [541, 0.44], [559, 0.49], [560, 0.51], [603, 0.49], [611, 0.47], [611, 0.47]]}]}, "measured": ["Measured: volume 22.04 Å³/atom (diffraction)."], "structure": {"cell": {"a": 9.477, "c": 5.822}, "sites": [["Rb", "8i", 0.3047, 0, 0], ["Cu", "8h", 0.3645, 0.3645, 0], ["O", "8j", 0.2286, 0.5, 0]], "relaxed_in": "r²SCAN", "starting_structure": "a measured one from the Crystallography Open Database"}, "ground_state": {"method": "r²SCAN", "program": "dft", "energy_above_hull_meV_per_atom": 0, "magnetic_order": "none"}, "notes_on_the_results": {"notes": ["As a check, a set that samples the zone more coarsely (2 special wavevectors, in supercells of up to 24 atoms) gives a mean coefficient of 19.6 × 10⁻⁶/K and a mean Grüneisen parameter of 1.07, both at 300 K. Along an axis the two sets' coefficients differ by up to 0.1 × 10⁻⁶/K. Both sets were chosen by the learned potentials PET-OMAD and PET-MAD, which give 33.5 and 21.7 × 10⁻⁶/K for the mean coefficient at 300 K, on structures that the potentials relaxed and DFT didn't.", "By 1000 K its length along an axis has changed by over 1.7%, beyond which this first-order theory isn't trusted. At face value, and if the crystal stays solid, its mean coefficients in 10⁻⁶/K are 20.9 at 1000 K, 20.9 at 1300 K and an average of 20.5 from 300 to 1000 K, none of which is counted as a result.", "In the coarser set of wavevectors, the Grüneisen parameters of the groups of modes differ by up to 0.06, and their mean frequencies by up to 2%.", "Modes with a negative Grüneisen parameter cancel 2% of what the rest adds to the mean coefficient. In the coarser set that share is 3%.", "In DFT the crystal has no imaginary mode at the wavevectors that were calculated for these numbers, near the volume that zero-point motion gives it. It is stable throughout the zone in the learned potentials PET-OMAD, PET-MAD and PET-OMat, on structures that the potentials relaxed and DFT didn't.", "A separate calculation of its harmonic spectrum, by frozen waves, found no imaginary mode at its own wavevectors."]}, "run_times": {"this_property": ["The learned potential PET-OMAD, relaxation, and quasi-harmonic phonons in supercells (12-atom unit cell): 60 s on 4 vCPUs (Intel Xeon).", "The learned potential PET-MAD, relaxation, and quasi-harmonic phonons in supercells (12-atom unit cell): 83 s on 4 vCPUs (Intel Xeon).", "The learned potential PET-OMat, relaxation, and quasi-harmonic phonons in supercells (12-atom unit cell): 64 s on 4 vCPUs (Intel Xeon).", "r²SCAN single point, 16 runs (12 atoms, 96 k-points): 11 to 18 s each on 4 vCPUs (Intel Xeon), summing to 3.8 min.", "r²SCAN single point, 100 runs: from 20 s (24 atoms, 48 k-points) to 2.3 min (48 atoms, 24 k-points) on 16 vCPUs, summing to 99 min.", "Together these used 27 vCPU-hours."]}}